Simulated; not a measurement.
{"formula": "Pb2AuUS5", "space_group": "Cmc2_1", "property": "relaxed structure and formation energy", "method": {"name": "r²SCAN+rVV10", "program": "dft", "known_error": "On compounds of Pa to Cm in our tests, with or without rVV10, it missed over 50 measured formation enthalpies by 0.07 to 0.08 eV per atom and 147 volumes by 2.2% on average. Its competing phases and elements may have used any of our builds. Put on one zero, their energies agreed within 0.13 meV per atom in nine of ten, but about one magnetic run in fifty ended in another state."}, "notes": ["A learned potential took the relaxation's first steps, and DFT finished it. No distortion of lower symmetry was looked for, except any that an order of spins or orbitals brings, so the crystal may be unstable against one.", "The values with spin–orbit coupling rest on a further run, with no atom moved and the spins started along c. All the others leave it out. With Pa to Cm we haven't tested the coupling's effect on the formation energy against measurement, and it can differ much between functionals and between programs.", "The hull is built from a list of measured and predicted phases of these elements, in the same method. Most of those were relaxed by a learned potential and then loosely by DFT, which in a few left the potential's cell as it was.", "In our tests the cohesive energies of 22 transition metals missed by 0.4 eV per atom on average, and a compound carries its elements' errors in proportion.", "In our tests the cohesive energies of Th to Cm missed by up to 1 eV per atom.", "Without spin–orbit coupling, which lowers free atoms of Tl, Pb, Bi and Po, the cohesive energy is too high.", "A label such as Pb1 counts that element's sites, in the structure's order.", "The formation energy is relative to fcc Pb, fcc Au, α-U and orthorhombic S₈.", "Our list of phases has no other structure of this formula, so none was compared.", "A partly filled 5f shell has several states in r²SCAN, and a calculation can end in one that is up to 0.1 eV per atom above the lowest, with another gap and another ranking of the magnetic orders.", "The moments on uranium are the spins alone, without the orbital moment, which opposes the spin and is usually as large or larger. The real moments on uranium, and their order, may be quite different, or they may vanish.", "Uranium has no stable isotope, so this crystal is radioactive.", "Its gap is called direct or indirect in the zone of the magnetic cell, which is twice as large as the crystal's primitive cell and folds its bands. r²SCAN puts the filled 5f levels of uranium too high and the empty ones too low, so the real gap may be much wider than r²SCAN's.", "Its band edges weren't searched for again with spin–orbit coupling, so its gap with that may be too wide. Its two gaps alone don't show whether spin–orbit coupling has inverted the bands.", "With spin–orbit coupling a gap in r²SCAN+rVV10 is usually too narrow, unless the bands are inverted, so it needn't be nearer the real one than the gap without.", "r²SCAN+rVV10 can choose the wrong magnetic order, or give one to a crystal that really has none."], "structure": {"cell": {"a": 4.027, "b": 17.318, "c": 12.475}, "sites": [["Pb", "4a", 0, 0.0977, 0], ["Pb", "4a", 0, 0.1093, 0.3556], ["Au", "4a", 0, 0.4311, 0.2186], ["U", "4a", 0, 0.2114, 0.6347], ["S", "4a", 0, 0.0641, 0.5992], ["S", "4a", 0, 0.2742, 0.9951], ["S", "4a", 0, 0.2897, 0.2724], ["S", "4a", 0, 0.3628, 0.6546], ["S", "4a", 0, 0.501, 0.3852]], "relaxed_in": "r²SCAN+rVV10", "before_relaxation": {"source": "a calculated one from the Alexandria database", "space_group": "Cmc2_1", "cell": {"a": 4.039, "b": 17.56, "c": 12.861}, "sites": [["Pb", "4a", 0, 0.0967, 0], ["Pb", "4a", 0, 0.1063, 0.3535], ["Au", "4a", 0, 0.4235, 0.2106], ["U", "4a", 0, 0.2158, 0.6211], ["S", "4a", 0, 0.0699, 0.5876], ["S", "4a", 0, 0.2681, 0.9858], ["S", "4a", 0, 0.284, 0.2538], ["S", "4a", 0, 0.3646, 0.6474], ["S", "4a", 0, 0.4972, 0.3703]]}}, "values": {"formation_energy_eV_per_atom": -0.87, "energy_above_hull_meV_per_atom": 53, "cohesive_energy_eV_per_atom": 4.36, "band_gap_eV": 0.45, "gap_is_direct": false, "least_direct_gap_eV": 0.51, "density_g_per_cm3": 7.71, "volume_Å3_per_atom": 24.16, "magnetic_order": "antiferromagnetic", "kind_of_order_is_decided_in_this_method": true, "net_moment_μB_per_formula_unit": 0.0, "formation_energy_with_spin_orbit_eV_per_atom": -0.824, "band_gap_with_spin_orbit_eV": 0.32, "dimensions_of_bonding": 3, "is_polar": true, "nearest_neighbours_Å": {"Au–S": 2.41, "U–S": 2.59, "Pb–S": 2.78}, "neighbours": {"Pb1": "6 S (2 at 2.87, 2 at 3.00 and 2 at 3.06 Å)", "Pb2": "8 S (2 at 2.78 and 6 at 3.14 to 3.34 Å, the nearest two 93° apart)", "Au": "4 S (1 at 2.41, 2 at 2.51 and 1 at 2.54 Å) and 2 U at 3.35 Å [AuS₄ tetrahedron, angles 101 to 120°]", "U": "6 S at 2.59 to 2.67 Å and 2 Au at 3.35 Å [US₆ octahedron, angles 81 to 99°]", "S1": "2 Au at 2.51 Å, 1 U at 2.59 Å and 2 Pb at 3.06 and 3.14 Å", "S2": "2 U at 2.67 Å (98° apart) and 3 Pb (1 at 3.06 and 2 at 3.34 Å)", "S3": "1 Au at 2.54 Å, 2 U at 2.65 Å and 1 Pb at 3.29 Å", "S4": "1 U at 2.63 Å and 4 Pb (2 at 2.87 and 2 at 3.25 Å)", "S5": "1 Au at 2.41 Å and 4 Pb (2 at 2.78 and 2 at 3.00 Å)"}, "shortest_distances_of_other_pairs_Å": {"Pb–U": 3.91}, "lowest_mixture_of_other_formulas": [{"formula": "PbU2S5", "space_group": "P2_1/c", "share_of_atoms": 0.444, "formation_energy_eV_per_atom": -1.529, "structure_is_from": "the Materials Project"}, {"formula": "PbS", "space_group": "Fm-3m", "share_of_atoms": 0.333, "formation_energy_eV_per_atom": -0.671, "structure_is_from": "the Materials Project"}, {"formula": "AuS", "space_group": "C2/m", "share_of_atoms": 0.222, "formation_energy_eV_per_atom": -0.089, "structure_is_from": "our own calculations"}], "energy_above_that_mixture_meV_per_atom": 53}, "notes_on_the_results": {"notes": ["Through its 6 S, Pb1 shares a face with 1 Pb, edges with 3 Pb and 2 U, and corners with 6 Pb (Pb–S–Pb 128 to 159°), 4 Au and 1 U. Through its 8 S, Pb2 shares faces with 3 Pb and 1 U, edges with 1 Pb and 2 U, and corners with 6 Pb, 5 Au and 2 U. Through its 4 S, Au shares edges with 2 U, and corners with 9 Pb and 2 Au (Au–S–Au 107°). Through its 6 S, U shares a face with 1 Pb, edges with 4 Pb, 2 Au and 2 U, and corners with 3 Pb."]}, "run_times": {"relaxation_and_ground_state": ["The learned potential PET-OMat, first guess at the structure, which DFT may not use (18 atoms): 11 s on 4 vCPUs (Intel Xeon).", "r²SCAN+rVV10 single point, 2 runs (18 atoms, 24 k-points, spin-polarised): 3.2 min (light settings) and 6.5 min on 4 vCPUs (Intel Xeon).", "r²SCAN+rVV10 single point, 7 runs (spin-polarised): from 51 s (18 atoms, 48 k-points, light settings) to 6.2 min (18 atoms, 160 k-points) on 16 vCPUs (Intel Xeon), summing to 17 min.", "r²SCAN+rVV10 relaxation, 4 runs (spin-polarised): from 3.9 min (18 atoms, 120 k-points, 2 steps) to 15 min (18 atoms, 81 k-points, 14 steps) on 16 vCPUs, summing to 35 min.", "r²SCAN+rVV10 single point (18 atoms, 24 k-points, light settings): 22 s on 4 vCPUs (Intel Xeon).", "r²SCAN+rVV10 single point (36 atoms, 12 k-points, spin-polarised, light settings): 18 s on 16 vCPUs (AMD EPYC).", "r²SCAN+rVV10 single point with band energies, 3 runs (36 atoms, spin-polarised): from 55 s (12 k-points, bands at 15 k-points) to 5.4 min (72 k-points, bands at 80 k-points) on 16 vCPUs (Intel Xeon), summing to 10 min.", "r²SCAN+rVV10+SOC single point with band energies (36 atoms, 12 k-points, bands at 15 k-points): 4.1 min on 16 vCPUs (Intel Xeon).", "Together these used 18 vCPU-hours."]}}